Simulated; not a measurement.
{"reaction": "[Pt(C₂O₄)(H₂O)₂] ⇌ [Pt(C₂O₄)(OH)(H₂O)]⁻ + H⁺", "what": "Loss of a proton from Pt(II) with 1 × oxalate, at a net charge of 0", "ligand": {"name": "oxalate", "as_a_neutral_molecule": "C₂H₂O₄", "SMILES_without_its_movable_protons,_and_with_its_donors_numbered": "[O-:1]C(=[O:2])C([O-:3])=[O:4]"}, "about": "An equilibrium in water at 25 °C and infinite dilution, of the sort that decides what wet etches, cleans and polishes dissolve and keep in solution. A complex here has one central atom, and is given in its lowest form found, with whatever number of bound waters that has. Ions and ligands are crossed to fill series, so many of these species would really precipitate, polymerise or react further, or form too slowly to be seen, and none of that is considered.", "series": ["Loss of a proton from M(II) with 1 × oxalate, at a net charge of 0", "Loss of a proton from Pt(II) with 1 × L, at a net charge of 0", "Loss of a proton from Pt(II) with n × oxalate, at a net charge of +2 − 2n", "Loss of a proton from Pt(II) with 1 × oxalate, at a net charge of q"], "method": {"solvent": "There are two models of the water, both inside a continuum. The fuller one gives each solute 12 explicit outer waters, beyond any that are bound to its centre. The other has no outer waters. The continuum has no hydrogen bonds, and hydrates small or highly charged ions too weakly, so without outer waters a reaction that neutralises charge is often too favourable by many powers of ten.", "structures": "The learned potential OrbMol-v2, with a cheap continuum and corrections from DFT, searched the number of bound waters, the donors, the protons' places, the shape and the conformation. The lowest forms were then relaxed in B3LYP-D4 by PySCF, in C-PCM water with SMD's radii, with def2-SVP on H to F, def2-TZVP on heavier atoms (less the main groups' f functions), and diffuse functions on N, chalcogens and halogens. They were ranked by their free energy in ωB97M-V, the main method, less 8 kJ/mol for each bound water, which is our estimate of its gain from outer waters. The lowest was given outer waters, as were any close second and any likely form with one or two more bound waters, which may last only among outer ones. The lowest of those was then taken, by that method and the potential's vibrations, or by DFT's own where those were in doubt. It's used in every method. The model with no outer waters uses the form from which that cluster was begun, which needn't be its own lowest. Except under its clusters, a species is described below as it is with no outer waters.", "outer_waters": "The learned potential searched about 250 arrangements of the outer waters on that form, and B3LYP-D4 relaxed the whole of the likeliest cluster in which the solute keeps its protons and ligands. Its vibrations are from one-sided differences of DFT's forces, less the potential's estimate of their anharmonic error. A solute X has the chemical potential of X(H₂O)₁₂, less that of (H₂O)₁₂ at a twelfth of the liquid's concentration. One minimum so stands for the liquid's many arrangements. Bound waters may come off as it relaxes, which leaves more than 12 outer ones, and those further ones are subtracted at water's own chemical potential. The solute's conformation isn't searched again among the waters, so it may keep an inner hydrogen bond that they would really open. A free ligand, or an ion with only water's ligands, usually has the mean of two or three independent searches. Any CCSD(T) value with outer waters is ωB97M-V's, plus what CCSD(T) changes in the reaction without them, in which each proton is for this counted as H₃O⁺ less H₂O. There is none if a species has another form among the waters.", "free_energies": "All methods share the terms for nuclear motion: a rigid rotor with B3LYP-D4's unscaled harmonic vibrations, from differences of its forces, with Grimme's free-rotor entropy for modes under about 100 cm⁻¹. Small imaginary wavenumbers, which waters' nearly free turns often give, count as real. The terms include the spin's multiplicity and the symmetry number, which for a complex and its clusters is that of its donors on the nearest ideal polyhedron, halved if it's chiral and its ligand isn't. A linear complex has the whole molecule's, if that is larger. Other forms, conformers and orbital degeneracy aren't counted. Solutes are at 1 mol/L, and water is the pure liquid.", "stand_ins": "So it searched again, with a closed-shell element standing in for the centre, for the forms and outer waters of [Pt(C₂O₄)(OH)(H₂O)]⁻. DFT relaxed both results with the real element, and the second was taken if it was clearly lower or a new form.", "energies": "Final energies are single points by PySCF, in the def2-TZVPD basis with density fitting, in SMD's continuum of water at 25 °C, with SMD18's radii for Br and I and at least 2 Å for each metal. Elements past Kr have def2's scalar-relativistic core potentials, and there is no other relativity, no spin–orbit coupling and no counterpoise correction. The second continuum is C-PCM, with 1.2 times the van der Waals radii (1.32 Å for H, and at least 2.4 Å for metals) and no surface tensions. The values in a vacuum are on the same structures. There most ions with two or more negative charges don't bind their last electrons, which only the basis holds in. CCSD(T) is a composite estimate of its basis limit in a vacuum, with ωB97M-V's solvation energy added: Hartree–Fock in quadruple zeta, MP2's correlation extrapolated from triple and quadruple zeta (both by PySCF), and Psi4's DLPNO-CCSD(T) less its local MP2 in triple zeta, with its normal cut-offs, but for a tight one on pairs and looser ones on triples. The bases are jun-cc-pV(n+d)Z for H, B to F and Al to Cl, cc-pwCVnZ for the d block, and aug-cc-pwCVnZ less its highest diffuse shell for the heavier p block, with core potentials from Cu on. The d block's outer cores and the heavier p block's d shells are correlated, and other cores are frozen. On 14 small reactions of ours, the local approximation was 0.014 eV (0.6% of their mean size) from canonical CCSD(T) on average, and at most 0.04 eV (3%), and bound every complex a little too weakly.", "water": "With outer waters, a water molecule's chemical potential is the step from (H₂O)₁₂ to (H₂O)₁₃, by the means of about 16 searches of each. Without them, it's that of one molecule in the continuum, at 55.34 mol/L.", "protons": "With outer waters, the proton's chemical potential is calculated, as the step from (H₂O)₁₂ to H⁺(H₂O)₁₂. Without them it isn't calculated: its hydration free energy is −1112.5 kJ/mol, which Tissandier and colleagues derived from measurements (as given by Kelly, Cramer and Truhlar, J. Phys. Chem. B 111, 408).", "properties": "Charges, spins and Wiberg's bond orders are of ωB97M-V's orbitals in SMD, in intrinsic atomic orbitals that are built on the free atoms' Hartree–Fock orbitals. The frontier levels are that calculation's too, where the lowest empty one is often a diffuse state, and the dipole is about the centre of mass.", "tests": "Of 464 species that were searched again with twice the starts, 13 came out over 14 kJ/mol lower with outer waters, which is 2.5 powers of ten in a constant, and 13 as much higher. The largest fall was 25 kJ/mol. Of 925 searches of outer waters on ions that had several, 1 ended over 25 kJ/mol above their middle one, or the lower of two. Such a stray is left out, but wouldn't be noticed in a complex with a ligand, which nearly always has only one. In 189 reactions with no outer waters, ωB97M-V/def2-QZVPPD was 2.9 kJ/mol from the main method on average (4.2% of their free energies' mean size). In 189 reactions with no outer waters, ωB97M-V by Psi4 was 0.9 kJ/mol from the main method on average (1.3% of their free energies' mean size).", "runs": "The runs below include those on rival forms, whose warnings needn't apply to the forms that are used."}, "results": [{"model": "with 12 outer waters", "equation": "[Pt(C₂O₄)(H₂O)₂] ⇌ [Pt(C₂O₄)(OH)(H₂O)]⁻ + H⁺", "known_error": "Against 183 pKa values of complexes and oxoacids that were measured, or follow from measured constants, ωB97M-V's values with 12 outer waters were 1.6 powers of ten off on average (26% of their mean size), with a mean error of −0.3. The other methods' average misses were: PBE0-D3(BJ) 2.2, r²SCAN-D4 2.6, CCSD(T) 2.1 (on 81). Between like-charged cases that differ only in the ion or the ligand, the 1548 changes were off by 55% of their measured mean size, and 90% of the 1221 of a power of ten or more had the right sign. Within one oxidation state, the 563 changes were off by 80% of their measured mean size, and 85% of the 362 of a power of ten or more had the right sign. The check of ωB97M-V, whose marks were 2 powers of ten, 50% and 85%, was missed. For the 50 with this case's charges, the mean error was −1.0, with a standard deviation of 2.2. Too few have this ion or this ligand to give an error for those.", "scatter": "Independent searches of one solute's outer waters scatter by about 6 kJ/mol, which here is a standard deviation of about 1.4 in the value.", "pKa": {"ωB97M-V": 4.8, "PBE0-D3(BJ)": 4.8, "r²SCAN-D4": 3.0, "CCSD(T)": 5.6}, "agreement": "The 4 methods agree in sign, and span 2.6, or 54% of ωB97M-V's value. They share the structures and the model of the water, whose errors aren't in that spread."}, {"model": "with no outer waters", "equation": "[Pt(C₂O₄)(H₂O)₂] ⇌ [Pt(C₂O₄)(OH)(H₂O)]⁻ + H⁺", "known_error": "Against 184 pKa values of complexes and oxoacids that were measured, or follow from measured constants, ωB97M-V's values with no outer waters were 3.7 powers of ten off on average (61% of their mean size), with a mean error of −1.6. The other methods' average misses were: PBE0-D3(BJ) 3.7, r²SCAN-D4 3.6, LC-ωPBE-D3(BJ) 3.8, CCSD(T) 4.3 (on 98). Between like-charged cases that differ only in the ion or the ligand, the 1583 changes were off by 91% of their measured mean size, and 87% of the 1256 of a power of ten or more had the right sign. Within one oxidation state, the 564 changes were off by 118% of their measured mean size, and 85% of the 363 of a power of ten or more had the right sign. The check of ωB97M-V, whose marks were 2 powers of ten, 50% and 85%, was missed. For the 51 with this case's charges, the mean error was −1.4, with a standard deviation of 3.9. Too few have this ion or this ligand to give an error for those.", "pKa": {"ωB97M-V": 2.5, "PBE0-D3(BJ)": 4.5, "r²SCAN-D4": 3.0, "LC-ωPBE-D3(BJ)": 5.2, "CCSD(T)": 5.0}, "agreement": "The 5 methods agree in sign, and span 2.7, or 108% of ωB97M-V's value. They share the structures and the model of the water, whose errors aren't in that spread.", "in_another_continuum": {"ωB97M-V in C-PCM": 1.5}}], "free_energy's_parts_kJ_per_mol": {"ωB97M-V energy in a vacuum": 1246.1, "ωB97M-V SMD solvation": -66.1, "the protons' cited hydration": -1112.5, "B3LYP-D4 nuclear motion, with spin and symmetry": -53.2, "total with no outer waters": 14.3, "ωB97M-V change to the model with outer waters": 12.9, "total with 12 outer waters": 27.1}, "species": [{"species": "[Pt(C₂O₄)(H₂O)₂]", "spin": "singlet", "spins_tried": ["singlet"], "coordination_number": 4, "shape": "square planar", "opposite_each_other": ["H₂O and carboxyl O of C₂O₄", "H₂O and carboxyl O of C₂O₄"], "bonds_to_the_centre": [{"donor": "carboxyl O of C₂O₄", "B3LYP-D4_lengths_Å": [2.002, 2.002], "ωB97M-V_bond_orders": [0.45, 0.44]}, {"donor": "H₂O", "B3LYP-D4_lengths_Å": [2.074, 2.075], "ωB97M-V_bond_orders": [0.32, 0.32]}], "ωB97M-V_charges_e": {"Pt": 0.92, "C₂O₄": -1.35, "H₂O, on average": 0.22}, "most_positive_proton": {"on": "O", "ωB97M-V_charge_e": 0.453, "B3LYP-D4_bond_length_Å": 0.975}, "ωB97M-V_levels_eV": {"highest filled": -9.653, "lowest empty": 0.49}, "ωB97M-V_dipole_D": 24.89, "ωB97M-V_SMD_solvation_energy_kJ_per_mol": -238.4, "CCSD_T1_diagnostic": 0.0197, "B3LYP-D4_zero_point_energy_kJ_per_mol": 205.2, "symmetry_number": 2, "searched": {"relaxations by the learned potential": 660, "constitutions ranked by DFT": 34, "forms that DFT began to relax": 10}, "B3LYP-D4_harmonic_wavenumbers_cm⁻¹": "51i 74 83 137 150 173 198 219 294 351 392 444 449 467 580 599 631 657 770 806 815 837 916 1269 1387 1583 1586 1712 1733 3697 3703 3764 3770", "B3LYP-D4_atoms_Å": "Pt 0.000 0.000 0.000; O -0.212 -1.060 -1.685; C 0.917 -1.390 -2.242; O 1.010 -2.037 -3.274; C 2.187 -0.893 -1.489; O 1.948 -0.217 -0.403; O 3.307 -1.136 -1.914; O -2.046 0.150 0.309; O 0.357 1.089 1.728; H -2.318 -0.190 1.182; H 0.060 0.621 2.530; H -2.363 1.071 0.273; H -0.107 1.947 1.736", "its_clusters_with_outer_waters": [{"hydrogen_bonds_given_to_the_outer_waters": 4, "hydrogen_bonds_taken_from_them": 4, "ωB97M-V_charge_on_them_e": 0.23, "B3LYP-D4_bonds_to_the_centre_Å": {"carboxyl O of C₂O₄": [2.008, 2.025], "H₂O": [2.048, 2.048]}, "ωB97M-V_chemical_potential_less_that_with_no_outer_waters_kJ_per_mol": -30.8}], "the_first_cluster's_B3LYP-D4_atoms_Å": "Pt 0.000 0.000 0.000; O 0.069 -1.539 -1.314; C 1.215 -1.669 -1.919; O 1.463 -2.522 -2.756; C 2.284 -0.620 -1.495; O 1.901 0.226 -0.606; O 3.409 -0.610 -1.998; O -1.950 -0.341 0.523; O 0.138 1.605 1.264; H -2.112 -0.289 1.524; H 0.094 1.322 2.229; H -2.543 0.355 0.115; H -0.598 2.281 1.103; O -2.445 -0.155 3.072; H -3.063 0.614 3.072; H -1.599 0.181 3.445; O 4.416 1.958 -1.089; H 5.364 1.922 -0.892; H 4.187 1.055 -1.397; O 1.803 -1.288 3.356; H 2.610 -0.837 2.992; H 2.108 -1.762 4.145; O -2.605 1.117 -3.102; H -3.234 1.290 -3.819; H -2.494 0.132 -3.081; O 0.081 0.707 3.735; H 0.739 -0.044 3.695; H 0.363 1.289 4.456; O 4.601 -2.329 -3.877; H 5.495 -1.958 -3.921; H 4.132 -1.762 -3.227; O -1.750 3.325 0.725; H -2.191 3.655 1.523; H -2.430 2.783 0.255; O 3.917 0.043 2.295; H 3.584 0.922 1.981; H 4.593 0.250 2.958; O -3.395 1.593 -0.598; H -3.184 1.479 -1.567; H -4.361 1.560 -0.519; O -2.232 -1.583 -2.895; H -2.952 -1.977 -2.379; H -1.440 -1.664 -2.321; O -4.245 1.935 2.799; H -4.120 2.226 1.881; H -4.063 2.726 3.331; O 2.964 2.414 1.290; H 2.018 2.217 1.149; H 3.396 2.299 0.413"}, {"species": "[Pt(C₂O₄)(OH)(H₂O)]⁻", "spin": "singlet", "spins_tried": ["singlet"], "coordination_number": 4, "shape": "square planar", "opposite_each_other": ["H₂O and carboxyl O of C₂O₄", "OH and carboxyl O of C₂O₄"], "bonds_to_the_centre": [{"donor": "carboxyl O of C₂O₄", "B3LYP-D4_lengths_Å": [2.011, 2.059], "ωB97M-V_bond_orders": [0.42, 0.33]}, {"donor": "OH", "B3LYP-D4_lengths_Å": [2.001], "ωB97M-V_bond_orders": [0.5]}, {"donor": "H₂O", "B3LYP-D4_lengths_Å": [2.074], "ωB97M-V_bond_orders": [0.32]}], "ωB97M-V_charges_e": {"Pt": 0.87, "C₂O₄": -1.45, "OH": -0.61, "H₂O": 0.2}, "most_positive_proton": {"on": "O", "ωB97M-V_charge_e": 0.449, "B3LYP-D4_bond_length_Å": 0.974}, "ωB97M-V_levels_eV": {"highest filled": -8.909, "lowest empty": 0.713}, "ωB97M-V_dipole_D": 15.45, "ωB97M-V_SMD_solvation_energy_kJ_per_mol": -304.5, "CCSD_T1_diagnostic": 0.0191, "B3LYP-D4_zero_point_energy_kJ_per_mol": 171.0, "symmetry_number": 1, "searched": {"relaxations by the learned potential": 440, "constitutions ranked by DFT": 24, "forms that DFT began to relax": 20}, "B3LYP-D4_harmonic_wavenumbers_cm⁻¹": "80 87 97 143 175 188 206 228 278 352 375 439 473 542 563 598 649 779 807 843 895 914 1292 1403 1579 1688 1707 3669 3759 3780", "B3LYP-D4_atoms_Å": "Pt 0.000 0.000 0.000; O 0.468 0.123 -2.001; C 0.548 1.334 -2.441; O 0.820 1.646 -3.598; C 0.266 2.440 -1.377; O -0.006 2.003 -0.186; O 0.307 3.627 -1.679; O -0.508 -0.060 1.934; O -0.022 -2.068 0.151; H 0.205 0.367 2.433; H 0.818 -2.474 -0.129; H -0.120 -2.287 1.099", "its_clusters_with_outer_waters": [{"hydrogen_bonds_given_to_the_outer_waters": 2, "hydrogen_bonds_taken_from_them": 8, "ωB97M-V_charge_on_them_e": -0.17, "B3LYP-D4_bonds_to_the_centre_Å": {"carboxyl O of C₂O₄": [2.019, 2.052], "OH": [2.015], "H₂O": [2.055]}, "ωB97M-V_chemical_potential_less_that_with_no_outer_waters_kJ_per_mol": -25.0}], "the_first_cluster's_B3LYP-D4_atoms_Å": "Pt 0.000 0.000 0.000; O -0.320 0.005 -2.027; C -0.869 1.090 -2.460; O -1.082 1.342 -3.643; C -1.259 2.108 -1.350; O -1.091 1.693 -0.140; O -1.683 3.229 -1.634; O 0.225 0.210 1.992; O 1.122 -1.720 0.065; H 1.032 -0.257 2.261; H 2.028 -1.485 0.445; H 0.674 -2.382 0.679; O 1.132 3.692 -5.548; H 1.871 4.234 -5.865; H 0.893 4.075 -4.666; O 1.252 2.762 1.930; H 0.776 1.897 2.004; H 0.655 3.367 1.436; O 0.573 4.546 -2.993; H 1.202 3.895 -2.593; H -0.303 4.234 -2.701; O 1.743 1.159 -4.559; H 0.832 0.866 -4.385; H 1.612 2.035 -4.994; O -1.770 -1.333 2.745; H -1.001 -0.708 2.570; H -1.890 -1.346 3.707; O 3.451 -0.874 0.906; H 3.376 0.101 0.731; H 3.586 -0.953 1.863; O -0.305 4.684 0.540; H -0.925 5.105 1.154; H -0.873 4.291 -0.153; O 2.383 2.661 -2.241; H 2.606 2.231 -1.386; H 2.219 1.958 -2.905; O 3.170 1.779 0.302; H 3.991 2.272 0.454; H 2.494 2.196 0.906; O 1.311 -2.186 -2.758; H 0.728 -1.410 -2.857; H 1.380 -2.251 -1.785; O -3.406 0.593 1.400; H -2.716 1.042 0.881; H -2.918 -0.108 1.882; O -0.266 -3.346 1.606; H 0.236 -3.811 2.293; H -0.854 -2.716 2.093"}], "run_times": ["a search by a learned potential (OrbMol-v2, with a cheap continuum), with single points by B3LYP-D4 in C-PCM water in PySCF (16 atoms): 143 s on 16 vCPUs (AMD EPYC).", "relaxation of the likeliest forms by B3LYP-D4 in C-PCM water, in PySCF, 4 runs (15 to 16 atoms): 245 to 472 s each on 8 vCPUs (AMD EPYC, Intel Xeon).", "a search by a learned potential (OrbMol-v2, with a cheap continuum), with single points and forces by B3LYP-D4 in C-PCM water in PySCF, 3 runs (15 to 19 atoms): 153 to 252 s each on 16 vCPUs (AMD EPYC, Intel Xeon).", "a search by a learned potential (OrbMol-v2, with a cheap continuum), with single points by B3LYP-D4 in C-PCM water in PySCF (3 atoms): 18 s on 8 vCPUs (AMD EPYC).", "relaxation of the likeliest forms by B3LYP-D4 in C-PCM water, in PySCF (3 atoms): 17 s on 4 vCPUs (AMD EPYC).", "vibrations by B3LYP-D4 in C-PCM water, in PySCF (3 atoms): 5 s on 4 vCPUs (AMD EPYC).", "def2-TZVPD single points in PySCF, in four functionals in SMD water, and in ωB97M-V also in C-PCM and a vacuum, 6 runs (3 to 13 atoms): 11 to 393 s each on 4 vCPUs (AMD EPYC, Intel Xeon).", "vibrations by B3LYP-D4 in C-PCM water, in PySCF, 2 runs (12 to 13 atoms): 151 to 185 s each on 16 vCPUs (Intel Xeon).", "a search of outer waters by a learned potential (OrbMol-v2, with a cheap continuum), 2 runs (48 to 49 atoms): 792 to 925 s each on 32 vCPUs (AMD EPYC).", "relaxation with outer waters by B3LYP-D4 in C-PCM water, in PySCF, 3 runs (48 to 49 atoms): 903 to 1,648 s each on 16 vCPUs (AMD EPYC).", "vibrations with outer waters by B3LYP-D4 in C-PCM water, in PySCF, 4 runs (48 to 49 atoms): 1,372 to 1,910 s each on 32 vCPUs (AMD EPYC, Intel Xeon).", "def2-TZVPD single points in PySCF, in three functionals in SMD water, 2 runs (48 to 49 atoms): 1,158 to 1,798 s each on 16 vCPUs (AMD EPYC).", "a search by a learned potential (OrbMol-v2, with a cheap continuum and a closed-shell stand-in for the centre), with single points and forces by B3LYP-D4 in C-PCM water in PySCF (15 atoms): 282 s on 16 vCPUs (AMD EPYC).", "a search of outer waters by a learned potential (OrbMol-v2, with a cheap continuum), with a closed-shell stand-in for the centre (48 atoms): 1,283 s on 32 vCPUs (AMD EPYC)."]}